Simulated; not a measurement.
{"formula": "SrMo3O6(PO4)2", "space_group": "P2_1/m", "property": "effective masses", "method": {"name": "r²SCAN+U without spin–orbit coupling or phonons, as the bare bands' conductivity masses, averaged over each edge's carriers at 300 K", "program": "The DFT code and BoltzTraP2 26.3.1"}, "notes": ["A carrier's mass is the harmonic mean over directions.", "The distance to the next band is the least at one k-point, among the states within 0.1 eV of the edge.", "A density-of-states mass is that of one band with both spins which would hold as many carriers.", "The moments are held in their order, which a real crystal may have lost at 300 K. Another order, even of nearly the same energy, can halve or double a heavy mass.", "Values are capped at 50 mₑ. A heavier mass is only rough, and the interpolation's noise can make it far too light.", "These masses can depend strongly on the U, and with the same U two codes differed by a quarter in one of our tests. Real carriers in such a crystal may hop as small polarons, which are left out.", "Coordinates of k are in the reciprocal axes of the conventional cell.", "The remaining notes are on the crystal's structure and ground state.", "The gap in r²SCAN+U may be too narrow, but a U on Mo or W can also open a gap in a crystal that is really a metal.", "r²SCAN+U can choose the wrong magnetic order, or give one to a crystal that really has none.", "A U can give moments to a compound with one d electron that really has none, as it does the metal SrVO₃, and VO₂, whose ions really pair."], "caution": "Some of these results are doubtful; see the notes after them.", "values": {"electron_mass_mₑ": "over 50", "electron_masses_by_direction_mₑ": {"along b": 49, "at 30° from c": "over 50", "at 30° from the normal to the bc plane": "over 50"}, "electron_density_of_states_mass_mₑ": 15, "effective_density_of_conduction_states_at_300_K_per_cm3": 1.4e+21, "conduction_bottom_at": "zone-boundary point k = (0, 0, 0.5)", "distance_to_the_next_conduction_band_of_its_spin_eV": 0.0, "distance_to_the_conduction_bottom_of_the_other_spin_eV": 0.04, "hole_mass_mₑ": 6.2, "hole_masses_by_direction_mₑ": {"along b": 2.1, "at 6° from a": "over 50", "at 6° from the normal to the ab plane": "over 50"}, "hole_density_of_states_mass_mₑ": 6.3, "effective_density_of_valence_states_at_300_K_per_cm3": 4e+20, "valence_top_at": "Γ", "distance_to_the_next_valence_band_of_its_spin_eV": 0.0, "distance_to_the_valence_top_of_the_other_spin_eV": 0.17}, "structure": {"cell": {"a": 8.36, "b": 6.441, "c": 10.668, "beta": 112.74}, "sites": [["Sr", "2e", 0.0111, 0.25, 0.2471], ["Mo", "2e", 0.3352, 0.25, 0.8766], ["Mo", "2e", 0.748, 0.25, 0.5126], ["Mo", "2e", 0.7613, 0.25, 0.8337], ["P", "2e", 0.3431, 0.25, 0.5612], ["P", "2e", 0.3785, 0.25, 0.1998], ["O", "2e", 0.2742, 0.25, 0.6739], ["O", "2e", 0.4377, 0.25, 0.0805], ["O", "2e", 0.5349, 0.25, 0.3331], ["O", "2e", 0.5412, 0.25, 0.6149], ["O", "2e", 0.5589, 0.25, 0.8848], ["O", "2e", 0.8717, 0.25, 0.7029], ["O", "2e", 0.8944, 0.25, 0.4392], ["O", "2e", 0.9289, 0.25, 0.9854], ["O", "4f", 0.2154, 0.0269, 0.861], ["O", "4f", 0.2594, 0.0637, 0.1921], ["O", "4f", 0.2648, 0.0633, 0.4664]], "relaxed_in": "r²SCAN+U (U = 2.7 eV on Mo)", "starting_structure": "a measured one from the Crystallography Open Database"}, "ground_state": {"method": "r²SCAN+U", "program": "dft", "energy_above_hull_meV_per_atom": 1, "magnetic_order": "ferrimagnetic"}, "notes_on_the_results": {"notes": ["The conduction band comes within 0.02 eV of its bottom at Γ too.", "Electrons, whose edge lies at the zone-boundary point k = (0, 0, 0.5): 48.8 mₑ along b, 64 at 30° from c and 130 at 30° from the normal to the bc plane, with a harmonic mean of 68. Their band comes within 0.02 eV of that edge at Γ, where the gap counts as direct. Their density-of-states mass, that of one band with both spins which would hold as many carriers as all their valleys do, is 14.8 mₑ. At the edge's own wavevector, the next band of its spin lies 0.06 eV higher. Among the states within 0.1 eV of the edge, that vertical distance falls to zero. The other spin's edge lies about 0.04 eV higher.", "Holes, whose edge lies at Γ: 2.14 mₑ along b, 64 at 6° from a and 330 at 6° from the normal to the ab plane, with a harmonic mean of 6.17. Their density-of-states mass, that of one band with both spins which would hold as many carriers as all their valleys do, is 6.32 mₑ. At the edge's own wavevector, the next band of its spin lies 0.02 eV lower. Among the states within 0.1 eV of the edge, that vertical distance falls to zero. The other spin's edge lies about 0.17 eV lower.", "HSE06 puts the valence top at zone-boundary point k = (0, 0, 0.5), so the holes' masses may differ from these.", "The remaining notes are on the crystal's structure and ground state.", "Its opposed Mo moments are equal, as in an antiferromagnet, and it counts as ferrimagnetic only because no symmetry relates their sites.", "A U works against bonds between atoms of Mo or W, and favours moments in their place: in our tests with r²SCAN, it removed the pairs of MoO₂'s measured structure, and took the real La₂Mo₂O₇ from 9 to 67 meV per atom above the hull. Here such atoms have moments and lie near enough to bond, so those moments, the structure and any gap may be false, and the crystal may seem more stable than it is."], "on_the_method": {"known_error": "We have no test on magnets or on bands as narrow as its electrons' and holes', whose masses depend strongly on the functional and the U, and whose real carriers often hop as small polarons."}}, "run_times": {"this_property": ["r²SCAN+U single point with band energies, 6 runs (40 atoms, 72 k-points, spin-polarised): from 36 s (bands at 1 k-point) to 2.5 min (bands at 320 k-points) on 16 vCPUs (AMD EPYC), summing to 9.6 min.", "BoltzTraP2, band interpolation and Boltzmann transport (40 atoms, 15 bands, 281 irreducible k-points): 6 s on 4 vCPUs (AMD EPYC).", "Together these used 2.6 vCPU-hours."]}}